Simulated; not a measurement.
{"material": "amorphous Sc₀.₉Y₀.₁O₁.₅ on GaN", "family": "amorphous insulators on GaN and silicon carbide", "design": {"channel": "GaN", "host": "Sc", "guest": "Y", "share": 0.1, "nitrogen": 0}, "what": "one cell of amorphous Sc₀.₉Y₀.₁O₁.₅", "formula": "Sc38Y4O63", "method": "Quenched from the melt with the learned potential PET-MAD, which also gave the vibrations, and relaxed with its cell in r²SCAN (our DFT code). The gap with vibrations is from one snapshot, so its difference from the gap at rest is noisy. A gap is at Γ. It passes over one filled level for every 20 anions, and up to as many empty ones that are spread over fewer than ten atoms. Our DFT code is version 0.2.0, and VASP is version 6.6.1, in our patched build r10. PET-MAD gives forces in two ways, as the gradient of its energy and by a quicker direct prediction, which needn't agree with it. This cell was quenched with the gradient, and the glasses in the method's own check against measurements with the direct forces. The optical permittivity is from r²SCAN in VASP.", "check_against_measurements": {"summary": "Barriers for holes were compared with 18 photoemission values from three groups, mostly of simple oxides on GaN. A change of insulator within one group's values was 0.63 eV off, against 1.03 eV for predicting no change, but among the metal oxides alone it was hardly better than predicting no change. Barriers for electrons failed the same check (1.6 eV off, no better than no change), and oxynitrides, the interface's own dipole and the other properties are unchecked.", "properties": {"barrier for holes": {"bar": "missed, with an error in a change of 0.63 eV, where 0.5 was allowed and predicting no change gives 1.03", "least_change_taken_as_resolved": "0.65 eV"}}, "failed": {"barrier for electrons": "an error in a change of 1.63 eV, against a bar of 0.50 and 1.60 for predicting no change"}}, "known_limit": "Against 12 measured cases on GaN and SiC, ten of this method's conduction edges were within about 0.8 eV, as often high as low. MgO's was about 3 eV too low, and that of an oxide of Al and Ti 1.5 eV too high. So a change in the barrier for electrons between insulators was no better than predicting none.", "caveats": ["By our own rule, a cell is partly crystallised if its cations' strongest Bragg peak is over half a perfect crystal's. Glassy ones have 0.15 to 0.4 of it, and some lie between.", "The hybrid's gaps of these glasses can miss those of real films by about 2 eV either way. Silica's is 9.9 eV against a measured 8.9 (Afanas'ev and Stesmans, 2000), and MgO's barriers on GaN are 2.3 eV for holes and 0.1 for electrons, against a measured 1.2 and 2.8 (Supardan and colleagues, 2019)."], "quench_ps": 14.1, "partly_crystallised": false, "density_g_cm3": 3.886, "optical_permittivity_zz": 4.264, "gap_ev": {"r2scan": 4.299, "hse06": 5.508, "dielectric_dependent_pbe0": 6.118, "dielectric_dependent_pbe0_with_vibrations": 5.818}, "cations": {"Sc": {"anions_around": 5.947, "median_bond_angstrom": 2.112}, "Y": {"anions_around": 7.25, "median_bond_angstrom": 2.342}}, "largest_force_left_ev_angstrom": 0.026, "structure_from_learned_potential": {"lattice_angstrom": [[10.961, 0.0, 0.0], [0.0, 10.961, 0.0], [0.0, 0.0, 10.961]], "sites_fractional": [["Sc", 0.2365, 0.0335, 0.2244], ["O", 0.4019, 0.6243, 0.4783], ["Sc", 0.3346, 0.2606, 0.4104], ["Sc", 0.1971, 0.7561, 0.2236], ["Sc", 0.9725, 0.9705, 0.7122], ["Sc", 0.4067, 0.3405, 0.6636], ["O", 0.4787, 0.3935, 0.4957], ["Sc", 0.5201, 0.4383, 0.899], ["Sc", 0.465, 0.7918, 0.5285], ["O", 0.9199, 0.0894, 0.3271], ["Sc", 0.8951, 0.4306, 0.4479], ["O", 0.4154, 0.101, 0.3128], ["O", 0.7222, 0.4257, 0.5417], ["O", 0.8087, 0.9659, 0.6064], ["O", 0.0831, 0.9391, 0.8605], ["O", 0.5789, 0.8114, 0.1383], ["O", 0.876, 0.4163, 0.0879], ["Sc", 0.1542, 0.3462, 0.2123], ["O", 0.8012, 0.62, 0.7145], ["O", 0.1259, 0.9146, 0.3177], ["Y", 0.7127, 0.7281, 0.3026], ["Sc", 0.2, 0.5488, 0.5011], ["O", 0.6943, 0.492, 0.9083], ["Sc", 0.0389, 0.8041, 0.9846], ["Sc", 0.628, 0.3088, 0.4151], ["O", 0.8834, 0.0948, 0.8066], ["Sc", 0.2578, 0.0688, 0.6314], ["O", 0.5721, 0.3253, 0.0428], ["O", 0.4118, 0.8725, 0.9284], ["O", 0.9423, 0.2725, 0.5609], ["O", 0.7519, 0.3285, 0.2887], ["O", 0.1543, 0.6738, 0.3781], ["Sc", 0.7647, 0.4277, 0.7379], ["O", 0.9586, 0.6598, 0.9129], ["Sc", 0.2627, 0.2352, 0.9271], ["O", 0.6463, 0.7081, 0.5096], ["Y", 0.6875, 0.461, 0.1482], ["Sc", 0.7982, 0.7747, 0.5944], ["Sc", 0.0437, 0.1766, 0.4452], ["O", 0.5683, 0.9801, 0.6532], ["O", 0.593, 0.5605, 0.2971], ["O", 0.6805, 0.2662, 0.7857], ["Sc", 0.9591, 0.9295, 0.2135], ["Sc", 0.503, 0.0456, 0.4961], ["O", 0.9681, 0.7881, 0.6659], ["Sc", 0.0065, 0.6134, 0.7334], ["O", 0.2992, 0.3575, 0.0793], ["O", 0.9396, 0.4302, 0.7885], ["Sc", 0.8931, 0.2528, 0.1941], ["O", 0.0023, 0.3358, 0.3264], ["O", 0.099, 0.501, 0.1199], ["O", 0.2615, 0.4453, 0.6496], ["O", 0.0258, 0.5029, 0.5659], ["Sc", 0.4243, 0.749, 0.0633], ["Sc", 0.6747, 0.189, 0.9636], ["O", 0.4661, 0.7467, 0.7007], ["O", 0.5816, 0.082, 0.1097], ["O", 0.3409, 0.6235, 0.1868], ["Y", 0.0881, 0.8192, 0.4958], ["Y", 0.324, 0.613, 0.7556], ["Sc", 0.9394, 0.5834, 0.1734], ["O", 0.8935, 0.919, 0.0241], ["O", 0.3433, 0.9342, 0.5318], ["O", 0.1791, 0.6831, 0.6381], ["Sc", 0.0746, 0.3403, 0.6726], ["Sc", 0.513, 0.9577, 0.2296], ["O", 0.106, 0.9894, 0.0909], ["O", 0.665, 0.1402, 0.474], ["O", 0.052, 0.248, 0.0805], ["O", 0.2806, 0.0794, 0.8113], ["O", 0.1916, 0.1879, 0.3124], ["Sc", 0.9801, 0.0892, 0.9657], ["O", 0.4017, 0.3095, 0.8425], ["Sc", 0.7796, 0.9977, 0.4114], ["Sc", 0.7145, 0.0936, 0.7108], ["O", 0.0137, 0.7543, 0.1679], ["Sc", 0.0216, 0.4034, 0.9564], ["O", 0.2557, 0.4242, 0.3613], ["Sc", 0.255, 0.5416, 0.0316], ["O", 0.1862, 0.2314, 0.5577], ["O", 0.5127, 0.4897, 0.7183], ["O", 0.6768, 0.8001, 0.8993], ["Sc", 0.7106, 0.927, 0.042], ["O", 0.2175, 0.7508, 0.0197], ["O", 0.7686, 0.9224, 0.2337], ["Sc", 0.4181, 0.5168, 0.3186], ["O", 0.421, 0.5874, 0.9475], ["O", 0.8591, 0.5713, 0.3327], ["O", 0.8726, 0.823, 0.4268], ["O", 0.1009, 0.264, 0.8469], ["Sc", 0.2569, 0.9611, 0.9499], ["O", 0.7732, 0.6454, 0.1095], ["O", 0.6491, 0.0318, 0.8782], ["Sc", 0.7749, 0.6537, 0.9146], ["O", 0.1648, 0.5229, 0.8719], ["O", 0.4783, 0.3307, 0.2827], ["Sc", 0.4521, 0.22, 0.1419], ["O", 0.0849, 0.0127, 0.5745], ["O", 0.3156, 0.1098, 0.0603], ["O", 0.3456, 0.8799, 0.1919], ["Sc", 0.5728, 0.5458, 0.5533], ["O", 0.8251, 0.1497, 0.0549], ["O", 0.5781, 0.9047, 0.3949], ["Sc", 0.5424, 0.8818, 0.8059], ["O", 0.4059, 0.179, 0.5697]]}, "structure_after_r2scan": {"lattice_angstrom": [[11.055, -0.042, -0.082], [-0.042, 11.088, 0.17], [-0.082, 0.17, 10.714]], "sites_fractional": [["Sc", 0.2373, 0.0342, 0.2284], ["O", 0.403, 0.6262, 0.4808], ["Sc", 0.3364, 0.2596, 0.4097], ["Sc", 0.1959, 0.7578, 0.2221], ["Sc", 0.9746, 0.9689, 0.7081], ["Sc", 0.4076, 0.3404, 0.666], ["O", 0.4795, 0.397, 0.4977], ["Sc", 0.5163, 0.444, 0.9053], ["Sc", 0.469, 0.7937, 0.5271], ["O", 0.919, 0.088, 0.325], ["Sc", 0.8913, 0.4229, 0.4455], ["O", 0.4158, 0.1008, 0.3103], ["O", 0.7223, 0.4262, 0.5447], ["O", 0.8113, 0.9642, 0.6024], ["O", 0.0896, 0.9409, 0.855], ["O", 0.577, 0.8125, 0.1376], ["O", 0.8758, 0.4192, 0.089], ["Sc", 0.152, 0.3463, 0.2158], ["O", 0.8005, 0.6167, 0.7144], ["O", 0.1261, 0.9115, 0.3168], ["Y", 0.7156, 0.7264, 0.3004], ["Sc", 0.1926, 0.5426, 0.4984], ["O", 0.6914, 0.4919, 0.9104], ["Sc", 0.037, 0.8047, 0.9772], ["Sc", 0.6281, 0.3101, 0.4228], ["O", 0.8886, 0.0952, 0.7965], ["Sc", 0.2588, 0.0662, 0.6301], ["O", 0.5771, 0.3275, 0.0484], ["O", 0.4101, 0.8778, 0.9288], ["O", 0.9412, 0.2649, 0.5628], ["O", 0.7565, 0.3284, 0.2983], ["O", 0.1453, 0.6703, 0.3757], ["Sc", 0.7627, 0.4265, 0.7423], ["O", 0.9574, 0.653, 0.921], ["Sc", 0.263, 0.2378, 0.9286], ["O", 0.6447, 0.7121, 0.5098], ["Y", 0.6923, 0.4626, 0.1529], ["Sc", 0.7962, 0.7755, 0.6003], ["Sc", 0.044, 0.1726, 0.4475], ["O", 0.5763, 0.9747, 0.6497], ["O", 0.5943, 0.5568, 0.3051], ["O", 0.6833, 0.2628, 0.7821], ["Sc", 0.9613, 0.932, 0.2082], ["Sc", 0.504, 0.0472, 0.4947], ["O", 0.967, 0.7856, 0.6748], ["Sc", 0.0096, 0.6067, 0.7367], ["O", 0.2952, 0.3611, 0.0792], ["O", 0.9375, 0.4267, 0.7902], ["Sc", 0.8919, 0.2517, 0.1956], ["O", 0.0035, 0.3324, 0.3294], ["O", 0.0978, 0.5022, 0.1219], ["O", 0.2626, 0.4416, 0.651], ["O", 0.0241, 0.4948, 0.5657], ["Sc", 0.4211, 0.7498, 0.0633], ["Sc", 0.6706, 0.1889, 0.963], ["O", 0.4633, 0.7499, 0.7033], ["O", 0.5807, 0.0864, 0.1086], ["O", 0.3381, 0.6254, 0.1896], ["Y", 0.0785, 0.8119, 0.4942], ["Y", 0.3254, 0.6117, 0.7479], ["Sc", 0.9403, 0.5881, 0.167], ["O", 0.8974, 0.923, 0.0157], ["O", 0.3508, 0.9372, 0.5316], ["O", 0.1715, 0.6764, 0.6353], ["Sc", 0.0708, 0.3339, 0.6744], ["Sc", 0.5103, 0.9584, 0.2229], ["O", 0.107, 0.9981, 0.0886], ["O", 0.668, 0.1418, 0.4818], ["O", 0.0482, 0.2519, 0.087], ["O", 0.282, 0.0873, 0.8114], ["O", 0.1923, 0.1856, 0.3162], ["Sc", 0.9823, 0.0998, 0.9595], ["O", 0.4073, 0.3096, 0.8499], ["Sc", 0.776, 0.9958, 0.4082], ["Sc", 0.72, 0.0943, 0.704], ["O", 0.0134, 0.7585, 0.1645], ["Sc", 0.0189, 0.4046, 0.9614], ["O", 0.2565, 0.4225, 0.363], ["Sc", 0.2513, 0.5443, 0.0322], ["O", 0.1847, 0.2288, 0.564], ["O", 0.511, 0.4913, 0.7192], ["O", 0.682, 0.8007, 0.8919], ["Sc", 0.7169, 0.9242, 0.0357], ["O", 0.2141, 0.7528, 0.0183], ["O", 0.7738, 0.9192, 0.2276], ["Sc", 0.4184, 0.5161, 0.3232], ["O", 0.4163, 0.5903, 0.9477], ["O", 0.8587, 0.5675, 0.328], ["O", 0.8703, 0.8179, 0.4289], ["O", 0.0953, 0.2593, 0.8548], ["Sc", 0.2567, 0.9651, 0.9519], ["O", 0.7706, 0.6479, 0.1074], ["O", 0.6532, 0.0312, 0.8779], ["Sc", 0.7738, 0.652, 0.9101], ["O", 0.1594, 0.5253, 0.8678], ["O", 0.4775, 0.3296, 0.2868], ["Sc", 0.454, 0.2214, 0.1434], ["O", 0.0875, 0.0078, 0.5678], ["O", 0.3169, 0.1133, 0.0632], ["O", 0.3428, 0.8813, 0.1894], ["Sc", 0.5757, 0.5471, 0.5505], ["O", 0.8274, 0.1542, 0.0487], ["O", 0.5844, 0.9143, 0.3914], ["Sc", 0.5421, 0.8838, 0.8064], ["O", 0.4083, 0.1792, 0.5701]]}, "run_times": ["r²SCAN and HSE06 on the channel's crystal in our DFT code (4 atoms): 11 s on 16 vCPUs (Intel Xeon).", "melt and quench of the insulator on the channel with PET-MAD, 10 runs (287 atoms): 735 to 1,824 s each on 16 vCPUs (AMD EPYC, Intel Xeon).", "r²SCAN relaxation of the stack in our DFT code, 10 runs (377 atoms): 282 to 968 s each on 16 vCPUs (AMD EPYC, Intel Xeon).", "melt, quench and vibrations of the glass with PET-MAD, on its energy's gradient, 6 runs (105 atoms): 3,135 to 3,228 s each on 4 vCPUs (AMD EPYC).", "r²SCAN relaxation of the glass in our DFT code, 6 runs (105 atoms): 88 to 279 s each on 16 vCPUs (AMD EPYC, Intel Xeon).", "levels of the glass in our DFT code, once with HSE06 and twice with dielectric-dependent PBE0, 6 runs (105 atoms): 255 to 567 s each on 16 vCPUs (AMD EPYC, Intel Xeon)."]}